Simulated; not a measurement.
{"formula": "Ta2Co21B6", "space_group": "Fm-3m", "property": "a calculation that gave no result", "of": {"calculation": "small strains"}, "method": {"name": "small strains, for the crystal as relaxed in r²SCAN", "program": "The DFT code for the ground state"}, "notes": ["The remaining notes are on the crystal's structure and ground state.", "r²SCAN puts the magnetic metals Cr, Fe and Co too low in energy beside many of their compounds, so one that has been made can seem unstable, most of all where that element is among its competing phases.", "r²SCAN can give a metal moments that are too large, or that the real one lacks, and can choose the wrong order."], "structure": {"cell": {"a": 10.45}, "sites": [["Ta", "8c", 0.25, 0.25, 0.25], ["Co", "4a", 0, 0, 0], ["Co", "32f", 0.3836, 0.3836, 0.3836], ["Co", "48h", 0, 0.1714, 0.1714], ["B", "24e", 0.2745, 0, 0]], "relaxed_in": "r²SCAN", "starting_structure": "a calculated one from the Materials Project"}, "ground_state": {"method": "r²SCAN", "program": "dft", "energy_above_hull_meV_per_atom": 10, "magnetic_order": "ferromagnetic"}, "notes_on_the_results": {"notes": ["A strained cell's electrons did not reach self-consistency."]}, "run_times": {"this_calculation": ["r²SCAN relaxation in a fixed cell for the elastic constants, with its SCF unconverged, 3 runs (29 atoms, 9×9×9 k-mesh, spin-polarised): 86 s to 3.2 min each on one H100 GPU, summing to 7.8 min.", "r²SCAN relaxation in a fixed cell for the elastic constants, with its SCF unconverged (29 atoms, 9×9×9 k-mesh, spin-polarised): 10 min on 16 vCPUs (AMD EPYC).", "Together these used 2.8 vCPU-hours and 7.8 min of an H100."]}}